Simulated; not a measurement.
{"film": "amorphous Ga₂O₃", "defect": "an oxygen vacancy", "method": "Plane-wave PAW DFT in VASP 6.6.1, with the potentials In_d, Ga_d_GW, Zn, O and H, at 450 eV, in a periodic amorphous cell of about 72 metal atoms, made self-consistent at the one k-point (¼, ¼, ¼). Each run begins with a rough one in PBEsol, which in a charged cell gives a BRMIX warning, as it starts from neutral atoms. Every run is a single point at a structure that r²SCAN relaxed in our DFT code, in a cell that a learned potential had quenched. A defect's structure is a minimum from a search about one site. It needn't be the lowest there, nor its charge the stable one. The cell has one defect for about 100 O, and a uniform background cancels any charge. Its O are matched to the perfect film's by the least movement, which also names any vacant site, and a distance from the defect is from the nearest of that site and its H. r²SCAN and LAK are meta-GGAs, and HSE06 is a screened hybrid. A quadrupole coupling, as NMR sees it, is C_Q = eQV_zz/h, where V_zz is the largest principal value in size of the electric field gradient at the nucleus, with the atoms at rest and no spin. η is that tensor's asymmetry, from 0 to 1, and near 1 the sign of C_Q means little. Q is 2.85783 for ²H, −25.58 for ¹⁷O, 772 for ¹¹⁵In, 107 for ⁷¹Ga and 122 for ⁶⁷Zn, in mb (Pyykkö, Mol. Phys. 116, 1328, 2018), the last good to 8%. The cores are frozen, so their polarisation is left out. The atoms described are any H, any hydroxyl's O, the nearest metal to any H on metal and, where electrons are trapped, the nearby metal or pair of metals whose spheres gain most s electrons in r²SCAN. Beside an H, those must also match the metals that hold the electrons in our DFT code. If that leaves no O or no metal, the most changed one is added, which is that within 4 Å whose 1s level the defect moves most, up or down. In, Ga and Zn count as bonded to O within 2.65, 2.35 and 2.5 Å, and to H within 2.45, 2.2 and 2.25, and H to O within 1.3.", "film's_making": "The film is modelled by 8 cubic, periodic and stoichiometric cells of 180 atoms, with no surface and no hydrogen of their own. A learned potential cooled each from a melt, at 10 K/ps from 1,900 to 700 K, at no pressure. r²SCAN relaxed the cells to zero pressure, though a cube keeps a shear stress of about 1 GPa, and aged them: it put a vacancy (neutral, and +2) or a proton at each O, or a hydride beside each metal atom, relaxed, undid that and relaxed again, and kept any form that was over 0.04 eV lower with no O–O or metal–metal bond. A wider search can still find lower ones. A sputtered or ALD film isn't made so, and its structure may differ.", "known_errors": "Against PySCF's r²SCAN with all electrons in 11 small molecules, the gradients at In, Ga and Zn were on average 10 to 12% too small with the usual potentials, and 2 to 4% with semicore ones, which free the next s and p shells. With either they were about 4% too small at O, and 3% too large at H. In four cells of amorphous InGaZnO₄, semicore potentials raised In's by 10%, Ga's by 9% and Zn's by 4%. No value here is corrected for that. In five defects' cells with the usual potentials, a cutoff of 600 eV or four k-points moved an element's in r²SCAN by under 1% on average. No larger cell was tried, and no second code has repeated a film.", "lab_check": "Against seven measured couplings of Zn, Ga and O in crystalline oxides and hydroxides, r²SCAN's median miss was 20%, which misses our bar of 15%, LAK's 20% and HSE06's 18%. r²SCAN's were 20 to 26% too small at three Ga, 43% at the one Zn, and up to 17% too large at three O. With semicore potentials, which we tried afterwards, its median miss was 18%. We found none at In or H, or in a film.", "series": "Quadrupole couplings: oxygen vacancies in amorphous Ga₂O₃", "cell": {"name": "cell 7, site 166", "atoms_with_no_defect": "Ga72 O108", "side_Å": 12.8, "film's_density_g/cm³": 5.26}, "charge": "+2", "metals_about_the_vacant_site_in_the_perfect_film": "Ga3", "atoms_within_4_Å_of_the_defect_or_described_below,_by_their_numbers_in_this_cell,_xyz_in_Å": "the vacant site: 0.00 0.00 0.00; O 165: 0.23 -0.99 2.05; Ga 42: 1.34 -1.78 0.78; O 150: -2.08 -1.38 0.42; O 88: 0.86 -2.19 -0.98; Ga 2: 2.13 1.25 0.63; Ga 64: -1.61 -0.64 2.02; O 126: 1.80 1.65 -1.04; O 122: 2.71 -0.49 0.79; O 76: -0.77 0.41 -2.92; Ga 31: -2.36 -0.31 -1.94; O 167: -1.96 1.21 2.06; O 170: 1.32 2.37 1.78; O 146: -2.97 1.11 -1.00; O 138: -1.38 3.12 0.06; O 154: -1.54 -1.97 -2.45; Ga 14: -3.14 1.78 0.71; Ga 41: -0.04 3.52 1.16; Ga 16: -0.56 -3.43 -1.35; Ga 70: 2.33 -2.08 -2.25; Ga 34: 3.05 1.10 -2.24; Ga 49: -0.39 -1.21 -3.78; O 158: 3.48 -0.65 -1.86", "about_this_form": ["The film doesn't go back once this defect is undone, so its changes include a lasting rearrangement."], "nuclei": [{"nucleus": "¹⁷O of atom 126", "is": "the most changed O within 4 Å", "neighbours_(and_how_many_O_each_metal_has)": "Ga at 1.75 Å (3 O), Ga at 1.81 Å (4 O)", "from_the_defect_Å": 2.66, "in_the_perfect_film": "Ga at 1.84 Å (4 O), Ga at 1.89 Å (4 O), Ga at 1.93 Å (4 O)", "moved_from_there_Å": 0.5, "in_the_perfect_film_in_r²SCAN": {"C_Q_MHz": 5.35, "η": 0.49}, "C_Q_MHz": {"r²SCAN": 4.92, "LAK": 4.61, "HSE06": 5.08}, "η": {"r²SCAN": 0.91, "LAK": 0.9, "HSE06": 0.92}}, {"nucleus": "⁷¹Ga of atom 34", "is": "the most changed metal within 4 Å", "neighbours": "O at 1.81, 1.84, 1.85 and 1.87 Å; nearest metal Ga at 3.02 Å", "from_the_defect_Å": 3.94, "in_the_perfect_film": "O at 1.80, 1.83, 1.89 and 1.89 Å; nearest metal Ga at 2.84 Å", "moved_from_there_Å": 0.34, "in_the_perfect_film_in_r²SCAN": {"C_Q_MHz": 19.2, "η": 0.95}, "C_Q_MHz": {"r²SCAN": 10.2, "LAK": 9.9, "HSE06": 10.3}, "η": {"r²SCAN": 0.86, "LAK": 0.85, "HSE06": 0.87}}], "other_atoms_within_4_Å": {"columns": "the atom (and its neighbours), its distance from the defect in Å, C_Q in MHz in the perfect film in r²SCAN, the same here in r²SCAN, LAK and HSE06, and η here in r²SCAN", "rows": ["O 165 (Ga3) 2.29 5.46 5.47 5.11 5.67 0.42", "Ga 42 (4 O, was 5 O) 2.36 16.3 16.9 16.7 17.2 0.44", "O 150 (Ga2, was Ga3) 2.53 5.11 4.90 4.66 5.05 0.65", "O 88 (Ga3) 2.55 7.03 6.67 6.32 6.83 0.08", "Ga 2 (3 O, was 4 O) 2.56 13.6 58.5 58.6 60.7 0.21", "Ga 64 (4 O) 2.66 6.9 -13.7 -13.7 -14.5 0.22", "O 122 (Ga3) 2.86 5.57 6.16 5.94 6.26 0.35", "O 76 (Ga3) 3.05 5.90 5.79 5.49 5.94 0.54", "Ga 31 (5 O) 3.07 11.7 -28.1 -28.5 -29.2 0.17", "O 167 (Ga3) 3.09 6.81 6.56 6.20 6.73 0.28", "O 170 (Ga3) 3.24 6.83 6.01 5.71 6.14 0.49", "O 146 (Ga3) 3.32 7.47 6.57 6.23 6.72 0.53", "O 138 (Ga3) 3.41 4.30 -4.95 -4.66 -5.12 0.83", "O 154 (Ga4) 3.50 1.57 2.24 2.10 2.35 0.59", "Ga 14 (5 O) 3.68 5.0 7.4 7.6 7.6 0.80", "Ga 41 (4 O) 3.71 -19.1 -23.4 -23.4 -24.5 0.10", "Ga 16 (5 O) 3.73 -19.9 -14.4 -14.6 -14.9 0.42", "Ga 70 (5 O) 3.85 -16.8 10.6 10.6 10.7 0.46", "Ga 49 (4 O, was 5 O) 3.98 -20.2 30.4 30.5 31.3 0.26", "O 158 (Ga3) 3.99 4.79 5.05 4.74 5.21 0.43"]}, "run_times": ["r²SCAN ground state, with core levels and field gradients, in VASP, 2 runs (179 to 180 atoms): 709 to 1,113 s each on 16 vCPUs (AMD EPYC).", "LAK ground state, with core levels and field gradients, in VASP (179 atoms): 604 s on 16 vCPUs (Intel Xeon).", "HSE06 ground state, with core levels and field gradients, in VASP (179 atoms): 2,792 s on 16 vCPUs (Intel Xeon)."]}